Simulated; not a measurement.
{"series": "Ions by the loss of O from RhOₙ, in the gas", "what_changes": "the number of O ligands, n", "about": "These values are gathered from the members' own records, and the series may have further members that aren't given here. A pair of members is compared in the methods that have both. The methods disagree on it if two put it in opposite orders, each by more than any stated margin, and it's otherwise too close to tell if one is within that margin. Signs are counted likewise. A percentage is null where the mean size is within the margin. Agreement between methods doesn't show that they're right.", "quantities": [{"quantity": "the threshold at 0 K of dissociative attachment, with the electron on what is lost, in eV", "methods_and_checks": ["A threshold is the least energy that an electron has to bring for the parts at rest, with no barrier or resonance calculated, and a negative one means that the step gives out energy. Single points in PySCF, in a triple-zeta basis with diffuse functions (quadruple zeta for CCSD(T)), on ωB97X-D3(BJ) structures, with a shared spin–orbit shift and, unless the value is vertical, zero-point energy. A member may never have been made. Each ion has the lowest form that any start reached. Other isomers weren't searched for, and may lie lower. Thresholds of attachment aren't checked against measurements."], "members": [{"member": "e⁻ + RhO → Rh + O⁻", "note": "The doublet of Rh lies too close to its quartet to be sure of its spin. One determinant may give only part of the spin–orbit lowering of the free Rh, so thresholds that produce it may be too high.", "ωB97M-V": 2.58, "PBE0-D3(BJ)": 2.6, "r²SCAN-D4": 2.92, "B2GP-PLYP-D3(BJ)": 2.89, "CCSD(T)": 2.72}, {"member": "e⁻ + RhO2 → RhO + O⁻", "note": "ωB97M-V is 1.03 eV from CCSD(T) for this value, so the main value is unsure. CCSD(T) is unsure, since its triples move it by 1.08 eV for this value.", "ωB97M-V": 2.26, "PBE0-D3(BJ)": 2.56, "r²SCAN-D4": 3.14, "B2GP-PLYP-D3(BJ)": 3.4, "CCSD(T)": 3.3}, {"member": "e⁻ + RhO3 → RhO2 + O⁻", "note": "The double hybrid lies 1.05 eV outside the other functionals' range for this value. Either side may be wrong, as where one determinant describes a species badly. In ωB97M-V, RhO3 is a mixture of spins (⟨S²⟩ is 1.21, against 0.75 for a pure doublet), and no energy is corrected for that.", "ωB97M-V": 1.38, "PBE0-D3(BJ)": 1.74, "r²SCAN-D4": 2.25, "B2GP-PLYP-D3(BJ)": 0.33, "CCSD(T)": 1.37}], "agreement": {"margin": 0.05, "all methods": {"on_each_member's_sign": {"agree": 3, "disagree": 0}, "on_each_pair's_order": {"agree": 2, "disagree": 1}}, "PBE0-D3(BJ) against ωB97M-V": {"on_each_member's_sign": {"agree": 3, "disagree": 0}, "on_each_pair's_order": {"agree": 2, "disagree": 0, "too_close_to_tell": 1}, "mean_difference": 0.227, "mean_absolute_difference_as_percent_of_the_mean_size": 10.9, "mean_absolute_difference_in_changes_between_members_as_percent_of_their_mean_size": 28.3}, "r²SCAN-D4 against ωB97M-V": {"on_each_member's_sign": {"agree": 3, "disagree": 0}, "on_each_pair's_order": {"agree": 2, "disagree": 1}, "mean_difference": 0.697, "mean_absolute_difference_as_percent_of_the_mean_size": 33.6, "mean_absolute_difference_in_changes_between_members_as_percent_of_their_mean_size": 45.0}, "B2GP-PLYP-D3(BJ) against ωB97M-V": {"on_each_member's_sign": {"agree": 3, "disagree": 0}, "on_each_pair's_order": {"agree": 2, "disagree": 1}, "mean_difference": 0.133, "mean_absolute_difference_as_percent_of_the_mean_size": 40.2, "mean_absolute_difference_in_changes_between_members_as_percent_of_their_mean_size": 182.5}, "CCSD(T) against ωB97M-V": {"on_each_member's_sign": {"agree": 3, "disagree": 0}, "on_each_pair's_order": {"agree": 2, "disagree": 1}, "mean_difference": 0.39, "mean_absolute_difference_as_percent_of_the_mean_size": 19.1, "mean_absolute_difference_in_changes_between_members_as_percent_of_their_mean_size": 87.5}}}, {"quantity": "the threshold at 0 K of dissociative ionisation, in eV", "methods_and_checks": ["A threshold is the least energy that an electron has to bring for the parts at rest, with no barrier or resonance calculated, and a negative one means that the step gives out energy. Single points in PySCF, in a triple-zeta basis with diffuse functions (quadruple zeta for CCSD(T)), on ωB97X-D3(BJ) structures, with a shared spin–orbit shift and, unless the value is vertical, zero-point energy. A member may never have been made. Each ion has the lowest form that any start reached. Other isomers weren't searched for, and may lie lower. The check that follows covers only the members that are marked as within it. On 16 measured thresholds of dissociative ionisation (of halomethanes, three hydrides and three carbonyls), ωB97M-V is off by a mean of 0.25 eV (2.1%), which passes the limit of 3% that was set beforehand, as do its trends."], "members": [{"member": "e⁻ + RhO → Rh⁺ + O + 2 e⁻", "note": "ωB97M-V is 0.40 eV from CCSD(T) for this value, so the main value is unsure. CCSD(T) is unsure, since its triples move it by 0.83 eV for this value. Its own record has more doubts.", "ωB97M-V": 11.16, "PBE0-D3(BJ)": 11.49, "r²SCAN-D4": 12.11, "B2GP-PLYP-D3(BJ)": 11.66, "CCSD(T)": 11.55}, {"member": "e⁻ + RhO2 → RhO⁺ + O + 2 e⁻", "note": "ωB97M-V is 1.00 eV from CCSD(T) for this value, so the main value is unsure. CCSD(T) is unsure, since its triples move it by 1.33 eV for this value.", "ωB97M-V": 12.33, "PBE0-D3(BJ)": 12.66, "r²SCAN-D4": 13.46, "B2GP-PLYP-D3(BJ)": 13.45, "CCSD(T)": 13.33}, {"member": "e⁻ + RhO3 → RhO2⁺ + O + 2 e⁻", "note": "In ωB97M-V, RhO3 is a mixture of spins (⟨S²⟩ is 1.21, against 0.75 for a pure doublet), and no energy is corrected for that. In ωB97M-V, RhO2⁺ is a mixture of spins (⟨S²⟩ is 0.52, against 0.00 for a pure singlet), and no energy is corrected for that.", "ωB97M-V": 12.81, "PBE0-D3(BJ)": 13.06, "r²SCAN-D4": 13.6, "B2GP-PLYP-D3(BJ)": 13.07, "CCSD(T)": 13.02}], "agreement": {"margin": 0.05, "all methods": {"on_each_member's_sign": {"agree": 3, "disagree": 0}, "on_each_pair's_order": {"agree": 2, "disagree": 1}}, "PBE0-D3(BJ) against ωB97M-V": {"on_each_member's_sign": {"agree": 3, "disagree": 0}, "on_each_pair's_order": {"agree": 3, "disagree": 0}, "mean_difference": 0.303, "mean_absolute_difference_as_percent_of_the_mean_size": 2.5, "mean_absolute_difference_in_changes_between_members_as_percent_of_their_mean_size": 4.8}, "r²SCAN-D4 against ωB97M-V": {"on_each_member's_sign": {"agree": 3, "disagree": 0}, "on_each_pair's_order": {"agree": 3, "disagree": 0}, "mean_difference": 0.957, "mean_absolute_difference_as_percent_of_the_mean_size": 7.9, "mean_absolute_difference_in_changes_between_members_as_percent_of_their_mean_size": 20.6}, "B2GP-PLYP-D3(BJ) against ωB97M-V": {"on_each_member's_sign": {"agree": 3, "disagree": 0}, "on_each_pair's_order": {"agree": 2, "disagree": 1}, "mean_difference": 0.627, "mean_absolute_difference_as_percent_of_the_mean_size": 5.2, "mean_absolute_difference_in_changes_between_members_as_percent_of_their_mean_size": 52.1}, "CCSD(T) against ωB97M-V": {"on_each_member's_sign": {"agree": 3, "disagree": 0}, "on_each_pair's_order": {"agree": 2, "disagree": 1}, "mean_difference": 0.533, "mean_absolute_difference_as_percent_of_the_mean_size": 4.4, "mean_absolute_difference_in_changes_between_members_as_percent_of_their_mean_size": 47.9}}}, {"quantity": "the threshold at 0 K of dissociative attachment, with the electron on what remains, in eV", "methods_and_checks": ["A threshold is the least energy that an electron has to bring for the parts at rest, with no barrier or resonance calculated, and a negative one means that the step gives out energy. Single points in PySCF, in a triple-zeta basis with diffuse functions (quadruple zeta for CCSD(T)), on ωB97X-D3(BJ) structures, with a shared spin–orbit shift and, unless the value is vertical, zero-point energy. A member may never have been made. Each ion has the lowest form that any start reached. Other isomers weren't searched for, and may lie lower. Thresholds of attachment aren't checked against measurements."], "members": [{"member": "e⁻ + RhO → Rh⁻ + O", "note": "One determinant may give only part of the spin–orbit lowering of the free Rh⁻, so thresholds that produce it may be too high.", "ωB97M-V": 3.04, "PBE0-D3(BJ)": 3.05, "r²SCAN-D4": 3.4, "B2GP-PLYP-D3(BJ)": 3.29, "CCSD(T)": 2.98}, {"member": "e⁻ + RhO2 → RhO⁻ + O", "note": "ωB97M-V is 0.60 eV from CCSD(T) for this value, so the main value is unsure. CCSD(T) is unsure, since its triples move it by 1.00 eV for this value. Its own record has more doubts.", "ωB97M-V": 2.54, "PBE0-D3(BJ)": 2.61, "r²SCAN-D4": 3.1, "B2GP-PLYP-D3(BJ)": 3.32, "CCSD(T)": 3.13}, {"member": "e⁻ + RhO3 → RhO2⁻ + O", "note": "The double hybrid lies 0.87 eV outside the other functionals' range for this value. Either side may be wrong, as where one determinant describes a species badly. In ωB97M-V, RhO3 is a mixture of spins (⟨S²⟩ is 1.21, against 0.75 for a pure doublet), and no energy is corrected for that.", "ωB97M-V": 0.12, "PBE0-D3(BJ)": 0.54, "r²SCAN-D4": 1.2, "B2GP-PLYP-D3(BJ)": -0.75, "CCSD(T)": 0.06}], "agreement": {"margin": 0.05, "all methods": {"on_each_member's_sign": {"agree": 2, "disagree": 1}, "on_each_pair's_order": {"agree": 2, "disagree": 1}}, "PBE0-D3(BJ) against ωB97M-V": {"on_each_member's_sign": {"agree": 3, "disagree": 0}, "on_each_pair's_order": {"agree": 3, "disagree": 0}, "mean_difference": 0.167, "mean_absolute_difference_as_percent_of_the_mean_size": 8.8, "mean_absolute_difference_in_changes_between_members_as_percent_of_their_mean_size": 14.0}, "r²SCAN-D4 against ωB97M-V": {"on_each_member's_sign": {"agree": 3, "disagree": 0}, "on_each_pair's_order": {"agree": 3, "disagree": 0}, "mean_difference": 0.667, "mean_absolute_difference_as_percent_of_the_mean_size": 35.1, "mean_absolute_difference_in_changes_between_members_as_percent_of_their_mean_size": 24.7}, "B2GP-PLYP-D3(BJ) against ωB97M-V": {"on_each_member's_sign": {"agree": 2, "disagree": 1}, "on_each_pair's_order": {"agree": 2, "disagree": 0, "too_close_to_tell": 1}, "mean_difference": 0.0533, "mean_absolute_difference_as_percent_of_the_mean_size": 33.3, "mean_absolute_difference_in_changes_between_members_as_percent_of_their_mean_size": 56.5}, "CCSD(T) against ωB97M-V": {"on_each_member's_sign": {"agree": 3, "disagree": 0}, "on_each_pair's_order": {"agree": 2, "disagree": 1}, "mean_difference": 0.157, "mean_absolute_difference_as_percent_of_the_mean_size": 12.5, "mean_absolute_difference_in_changes_between_members_as_percent_of_their_mean_size": 22.3}}}]}